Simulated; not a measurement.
{"formula": "WS2", "space_group": "P6_3/mmc", "property": "point defect", "of": {"defect": "Na on W's site"}, "method": {"name": "HSE06 supercell at one k-point, with the atoms relaxed from where r²SCAN+rVV10 left them after a search in PBEsol, and corrected for its size, with r²SCAN+rVV10's changes of energy in a larger supercell of 114 atoms", "program": "VASP 6.6.1, with our DFT code for the band gap and the permittivities, and pydefect 0.10.1 for the correction", "known_error": "This sort of defect wasn't checked systematically, but donors' levels deeper than 0.1 eV were 0.3 eV from measured ones on average, and anion vacancies' 0.5 eV; those tests had no larger supercell and no relaxation in the hybrid. This method failed a later check on impurities of many sorts, though it would have passed without the cases in Ge. It missed 11 of 52 measured levels, and we allowed at most a fifth. With each missed one put at a band edge, it was off by 17% of the gap on average, and a guess of mid-gap by 24%. That leaves out 54 more, which it hadn't settled or hadn't been run for. Of the 33 in hosts other than Ge it missed 2, and was off by 9%, against that guess's 24%."}, "notes": ["Charges from +1 to −3 were calculated, in a supercell of 54 atoms whose images lie 9.5 Å apart. There, at one mean-value k-point, away from Γ, VASP relaxed 20 defect structures with PBEsol, and then, with r²SCAN+rVV10, the best at each charge that the defect held. A relaxation stops, often at its first step in the second functional, once it is predicted to gain under 4 meV more in the first or 8 meV in the second, and that gain is counted. One that runs out of steps may have up to 50 meV left. The size correction (after Kumagai and Oba) uses a static permittivity of 5.4 to 13.3 by axis.", "Each charge's spin was chosen at a k-point that splits degenerate levels, and in PBEsol unless another came close there, so a higher one may be the true one. Only the nearest neighbours are listed, so longer bonds may be left out.", "The remaining notes are on the crystal's structure and ground state.", "The gap in r²SCAN+rVV10 is typically 20 to 30% too narrow, by our tests."], "caution": "Some of these results are doubtful; see the notes after them.", "values": {"host_band_gap_eV": 1.59, "stable_charges": [0, -1, -2], "transition_levels": [{"charges": "0/-1", "above_valence_band_eV": 0.23, "below_conduction_band_eV": 1.35}, {"charges": "-1/-2", "above_valence_band_eV": 1.03, "below_conduction_band_eV": 0.56}], "capture_of_a_carrier": {"charge_before": -2, "captures": "hole", "zero_phonon_line_eV": 1.03, "relaxation_energy_eV": 0.04, "mean_phonon_energy_meV": null, "huang_rhys_factor": null, "classical_barrier_to_nonradiative_capture_eV": null, "emission_peak_if_radiative_eV": 0.99, "emission_width_at_300_K_eV": 0.11}}, "structure": {"cell": {"a": 3.17, "c": 12.492}, "sites": [["W", "2c", "1/3", "2/3", 0.25], ["S", "4f", "1/3", "2/3", 0.6249]], "relaxed_in": "r²SCAN+rVV10", "starting_structure": "a measured one from the Crystallography Open Database"}, "ground_state": {"method": "r²SCAN+rVV10", "program": "our DFT code", "energy_above_hull_meV_per_atom": 0, "magnetic_order": "none"}, "notes_on_the_results": {"notes": ["VASP then relaxed the perfect cell and five of the defect's structures in HSE06, on the same lattice but without dispersion forces. The perfect cell's atoms moved by up to 0.02 Å, which gained 0.13 eV, and the defect's structures were given the same moves beforehand. The valence-band top is the perfect cell's highest level, moved by r²SCAN's step from its k-point to the true top. The gap of 1.59 eV is HSE06's by our DFT code on r²SCAN's structure, plus the 0.01 eV by which relaxing widened it at the cell's k-point. These values leave out spin–orbit coupling, which narrows the ground state's gap by 0.05 eV.", "With r²SCAN+rVV10, VASP also relaxed the states that are stable or nearly so in a larger supercell, of 114 atoms whose images lie 13.8 Å apart, and corrected them likewise. That changed their energies by −0.21 eV at 0, −0.27 eV at −1, −0.31 eV at −2 and −0.35 eV at −3. HSE06 wasn't run in that cell, and its energies at those charges are given the same changes.", "As the Fermi level rises through the gap, the defect's charge goes from 0 to −1, then −2. (0/−1) lies 0.23 eV above the valence-band top and 1.35 eV below the conduction-band bottom. (−1/−2) lies 1.03 eV above the valence-band top and 0.56 eV below the conduction-band bottom. No positive state was found to be stable in the gap (though the crossing (+1/0) lies only 0.46 eV inside the valence band).", "Counting from the valence-band top, the study from r²SCAN+rVV10's energies, in HSE06's gap of 1.58 eV on r²SCAN's structure, has (0/−1) at 0.26 eV; (−1/−2) at 0.97 eV; (−2/−3) at 1.53 eV.", "At a charge of −2, with one unpaired electron and 74% of the atoms' spin on four W, it has 6 S at 2.53 to 2.55 Å, where W had 6 S at 2.40 Å. At a charge of −1, with two unpaired electrons and 88% of the atoms' spin on six W, it has 6 S at 2.54 Å, where W had 6 S at 2.40 Å. At a charge of 0, with one unpaired electron and 71% of the atoms' spin on four W, it has 6 S at 2.53 to 2.56 Å, where W had 6 S at 2.40 Å.", "The defect's own relaxation in HSE06 gained 0.01 eV at +1, 0.02 eV at 0, 0.01 eV at −1, 0.01 eV at −2 and 0.00 eV at −3.", "At a charge of −2 the defect can capture a hole from the valence-band top, which frees 1.03 eV. The atoms then move, by 0.9 amu^½ Å in mass-weighted distance, and give 0.04 eV to phonons, so the emission peaks at 0.99 eV. They relax too little within the cell for the phonons' energy to be told from noise, but by a classical estimate the band is 0.11 eV wide at half its height at 300 K. As it came, that energy is 31 meV, for a Huang–Rhys factor of 1.3, which is only for information. The two states' parabolas cross 6.1 eV up, which is the classical barrier to capture without light. Any error in HSE06's gap passes into these energies. With so little relaxation the barrier can't be told from noise either. In our one test, HSE06 put the emission of C in GaN 0.6 eV too low.", "In r²SCAN another spin lay about as low at a charge of −1 and −3. The hybrid wasn't run with that spin, so such a charge may be more stable than it seems here.", "The functionals r²SCAN+rVV10, HSE06 and DD-RSH-CAM agree that this defect can turn negative (an acceptor level), but not on its charges: in r²SCAN+rVV10 it is stable at a charge of 0, −1, −2 and −3; in HSE06 and DD-RSH-CAM at 0, −1 and −2. A level counts here however deep it is, and needn't dope the crystal. Further charges may be stable in r²SCAN+rVV10. Of the levels that can be compared, (−1/−2) differs most: r²SCAN+rVV10, HSE06 and DD-RSH-CAM put it 61%, 65% and 65% of the way up their gaps, and differ by 4% of the gap. These results aren't independent: each hybrid starts from r²SCAN+rVV10's structures and spins and tries no other charge, and r²SCAN+rVV10 takes HSE06's band edges.", "Across a series of dopants on W's site in this crystal, r²SCAN+rVV10, HSE06 and DD-RSH-CAM agree on the trend of the levels that all three give as values. Among 7 dopants, 22 pairs of those levels have the same charges and lie at least 5% of the gap apart in some functional, and all three put 22 of these pairs in the same order. That leaves out any level that one of them doesn't settle, on which they may agree less. On whether a dopant can turn positive, negative, both or neither anywhere in the gap, they agree for 7 of the 7 whose stable charges all three give."]}, "run_times": {"this_property": ["Our DFT code, r²SCAN single point, 2 runs (6 atoms): 5 s (98 k-points) and 5 s (432 k-points) on 4 vCPUs (AMD EPYC).", "Our DFT code, r²SCAN single point with band energies, 4 runs (6 atoms): from 4 s (98 k-points, bands at 7 k-points) to 5 s (98 k-points, bands at 21 k-points) on 4 vCPUs (AMD EPYC), summing to 18 s.", "Our DFT code, HSE06 single point with band energies (6 atoms, 243 k-points, bands at 4 k-points): 33 s on 16 vCPUs (AMD EPYC).", "Our DFT code, r²SCAN DFPT Γ-point phonons, permittivity and Born charges with their ground state (6 atoms, 243 k-points, further k-points of its own for the field's response): 18 s on 16 vCPUs (AMD EPYC).", "pydefect, finite-size charge corrections, 34 runs: 2 to 4 s each on 4 vCPUs (AMD EPYC), summing to 74 s.", "Its runs, timed or not, include those on the perfect crystal, and the semilocal search for the defect's structures."]}}